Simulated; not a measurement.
{"material": "amorphous Al₀.₅Ge₀.₅O₁.₅N₀.₁₇ on GaN", "family": "amorphous insulators on GaN and silicon carbide", "design": {"channel": "GaN", "host": "Al", "guest": "Ge", "share": 0.5, "nitrogen": 0.1}, "what": "one periodic stack of amorphous Al₀.₅Ge₀.₅O₁.₅N₀.₁₇ and GaN(0001), with two interfaces", "formula": "Al24Ga120Ge24H18N130O78", "method": "Quenched from the melt with the learned potential PET-MAD, and partly relaxed in r²SCAN with the channel's inner planes held. The barriers use this stack's line-up, HSE06 edges for the channel, and dielectric-dependent PBE0 edges for the vibrating glass. The channel is two mirrored halves, whose backs are capped with hydrogen and face each other across a gap.", "check_against_measurements": {"summary": "Barriers for holes were compared with 18 photoemission values from three groups, mostly of simple oxides on GaN. A change of insulator within one group's values was 0.63 eV off, against 1.03 eV for predicting no change, but among the metal oxides alone it was hardly better than predicting no change. Barriers for electrons failed the same check (1.6 eV off, no better than no change), and oxynitrides, the interface's own dipole and the other properties are unchecked.", "properties": {"barrier for holes": {"bar": "missed, with an error in a change of 0.63 eV, where 0.5 was allowed and predicting no change gives 1.03", "least_change_taken_as_resolved": "0.65 eV"}}, "failed": {"barrier for electrons": "an error in a change of 1.63 eV, against a bar of 0.50 and 1.60 for predicting no change"}}, "known_limit": "Against 12 measured cases on GaN and SiC, ten of this method's conduction edges were within about 0.8 eV, as often high as low. MgO's was about 3 eV too low, and that of an oxide of Al and Ti 1.5 eV too high. So a change in the barrier for electrons between insulators was no better than predicting none.", "caveats": ["By our own rule, a cell is partly crystallised if its cations' strongest Bragg peak is over half a perfect crystal's. Glassy ones have 0.15 to 0.4 of it, and some lie between.", "The hybrid's gaps of these glasses can miss those of real films by about 2 eV either way. Silica's is 9.9 eV against a measured 8.9 (Afanas'ev and Stesmans, 2000), and MgO's barriers on GaN are 2.3 eV for holes and 0.1 for electrons, against a measured 1.2 and 2.8 (Supardan and colleagues, 2019)."], "against_photoemission": "This very pair wasn't compared. In the check's Al₂O₃ on GaN, the insulator's conduction edge over the channel's valence edge is 0.13 eV above the median of 3 series of measurements (whose values span 0.8 eV), and the barrier for holes is within 0.1 eV of the median of 2 series of measurements (whose values span 0.8 eV). In the check's Al₀.₆₄Ti₀.₃₆O₁.₆₈ on GaN, the insulator's conduction edge over the channel's valence edge is 1.55 eV above one group's measured value, and the barrier for holes is 0.66 eV above one group's measured value. Nitrogen moves the valence edge, and this design may miss by another amount.", "quench_ps": 14.4, "partly_crystallised": false, "strongest_bragg_peak_of_the_cations": 0.235, "barriers_ev": {"electrons": 1.427, "holes": 1.424}, "r2scan_gap_at_one_k_point_ev": 1.958, "largest_force_left_ev_angstrom": 0.056, "structure_from_learned_potential": {"lattice_angstrom": [[9.567, 5.524, 0.0], [-9.567, 5.524, 0.0], [0.0, 0.0, 46.051]], "sites_fractional": [["Ga", 0.0012, 0.4991, 0.6075], ["Ga", 0.1692, 0.8409, 0.6093], ["Ga", 0.9951, 0.0006, 0.611], ["Ga", 0.1706, 0.3357, 0.6081], ["Ga", 0.3335, 0.6779, 0.6112], ["Ga", 0.3346, 0.1701, 0.6092], ["Ga", 0.4995, 0.5044, 0.6096], ["Ga", 0.669, 0.8306, 0.6105], ["Ga", 0.5038, 0.0007, 0.6078], ["Ga", 0.6668, 0.3322, 0.6081], ["Ga", 0.8298, 0.6627, 0.6084], ["Ga", 0.8356, 0.1693, 0.6072], ["N", 0.1643, 0.6713, 0.5955], ["N", 0.337, 0.005, 0.595], ["N", 0.1661, 0.1655, 0.5957], ["N", 0.3323, 0.5076, 0.596], ["N", 0.5043, 0.834, 0.5954], ["N", 0.5002, 0.3347, 0.5959], ["N", 0.6659, 0.6637, 0.594], ["N", 0.8334, 0.0013, 0.5955], ["N", 0.6694, 0.1691, 0.5939], ["N", 0.8336, 0.4981, 0.5944], ["N", 0.9978, 0.8345, 0.5968], ["N", 0.0046, 0.3337, 0.5944], ["Ga", 0.167, 0.6675, 0.5531], ["Ga", 0.3341, 0.001, 0.5527], ["Ga", 0.1662, 0.166, 0.5531], ["Ga", 0.3336, 0.5019, 0.5534], ["Ga", 0.5009, 0.8327, 0.5533], ["Ga", 0.5001, 0.3338, 0.5531], ["Ga", 0.6663, 0.6662, 0.5527], ["Ga", 0.8331, 0.9993, 0.5531], ["Ga", 0.667, 0.167, 0.5522], ["Ga", 0.8332, 0.4998, 0.5525], ["Ga", 0.9996, 0.8335, 0.5536], ["Ga", 0.0008, 0.3333, 0.5523], ["N", 0.0, 0.5, 0.539], ["N", 0.1667, 0.8333, 0.539], ["N", 0.0, 0.0, 0.539], ["N", 0.1667, 0.3333, 0.539], ["N", 0.3333, 0.6667, 0.539], ["N", 0.3333, 0.1667, 0.539], ["N", 0.5, 0.5, 0.539], ["N", 0.6667, 0.8333, 0.539], ["N", 0.5, 0.0, 0.539], ["N", 0.6667, 0.3333, 0.539], ["N", 0.8333, 0.6667, 0.539], ["N", 0.8333, 0.1667, 0.539], ["Ga", 0.0, 0.5, 0.4965], ["Ga", 0.1667, 0.8333, 0.4965], ["Ga", 0.0, 0.0, 0.4965], ["Ga", 0.1667, 0.3333, 0.4965], ["Ga", 0.3333, 0.6667, 0.4965], ["Ga", 0.3333, 0.1667, 0.4965], ["Ga", 0.5, 0.5, 0.4965], ["Ga", 0.6667, 0.8333, 0.4965], ["Ga", 0.5, 0.0, 0.4965], ["Ga", 0.6667, 0.3333, 0.4965], ["Ga", 0.8333, 0.6667, 0.4965], ["Ga", 0.8333, 0.1667, 0.4965], ["N", 0.1667, 0.6667, 0.4826], ["N", 0.3333, 1.0, 0.4826], ["N", 0.1667, 0.1667, 0.4826], ["N", 0.3333, 0.5, 0.4826], ["N", 0.5, 0.8333, 0.4826], ["N", 0.5, 0.3333, 0.4826], ["N", 0.6667, 0.6667, 0.4826], ["N", 0.8333, 1.0, 0.4826], ["N", 0.6667, 0.1667, 0.4826], ["N", 0.8333, 0.5, 0.4826], ["N", 0.0, 0.8333, 0.4826], ["N", 1.0, 0.3333, 0.4826], ["Ga", 0.1667, 0.6667, 0.4401], ["Ga", 0.3333, 1.0, 0.4401], ["Ga", 0.1667, 0.1667, 0.4401], ["Ga", 0.3333, 0.5, 0.4401], ["Ga", 0.5, 0.8333, 0.4401], ["Ga", 0.5, 0.3333, 0.4401], ["Ga", 0.6667, 0.6667, 0.4401], ["Ga", 0.8333, 1.0, 0.4401], ["Ga", 0.6667, 0.1667, 0.4401], ["Ga", 0.8333, 0.5, 0.4401], ["Ga", 0.0, 0.8333, 0.4401], ["Ga", 1.0, 0.3333, 0.4401], ["N", 0.0, 0.5, 0.4262], ["N", 0.1667, 0.8333, 0.4262], ["N", 0.0, 0.0, 0.4262], ["N", 0.1667, 0.3333, 0.4262], ["N", 0.3333, 0.6667, 0.4262], ["N", 0.3333, 0.1667, 0.4262], ["N", 0.5, 0.5, 0.4262], ["N", 0.6667, 0.8333, 0.4262], ["N", 0.5, 0.0, 0.4262], ["N", 0.6667, 0.3333, 0.4262], ["N", 0.8333, 0.6667, 0.4262], ["N", 0.8333, 0.1667, 0.4262], ["Ga", 0.0, 0.5, 0.3837], ["Ga", 0.1667, 0.8333, 0.3837], ["Ga", 0.0, 0.0, 0.3837], ["Ga", 0.1667, 0.3333, 0.3837], ["Ga", 0.3333, 0.6667, 0.3837], ["Ga", 0.3333, 0.1667, 0.3837], ["Ga", 0.5, 0.5, 0.3837], ["Ga", 0.6667, 0.8333, 0.3837], ["Ga", 0.5, 0.0, 0.3837], ["Ga", 0.6667, 0.3333, 0.3837], ["Ga", 0.8333, 0.6667, 0.3837], ["Ga", 0.8333, 0.1667, 0.3837], ["N", 0.1667, 0.6667, 0.3698], ["N", 0.3333, 1.0, 0.3698], ["N", 0.1667, 0.1667, 0.3698], ["N", 0.3333, 0.5, 0.3698], ["N", 0.5, 0.8333, 0.3698], ["N", 0.5, 0.3333, 0.3698], ["N", 0.6667, 0.6667, 0.3698], ["N", 0.8333, 1.0, 0.3698], ["N", 0.6667, 0.1667, 0.3698], ["N", 0.8333, 0.5, 0.3698], ["N", 0.0, 0.8333, 0.3698], ["N", 1.0, 0.3333, 0.3698], ["H", 0.3333, 1.0, 0.3476], ["H", 0.1667, 0.1667, 0.3476], ["H", 0.3333, 0.5, 0.3476], ["H", 0.5, 0.8333, 0.3476], ["H", 0.6667, 0.6667, 0.3476], ["H", 0.6667, 0.1667, 0.3476], ["H", 0.8333, 0.5, 0.3476], ["H", 0.0, 0.8333, 0.3476], ["H", 1.0, 0.3333, 0.3476], ["Ga", 0.002, 0.5014, 0.0002], ["Ga", 0.1698, 0.8398, 0.0032], ["Ga", 0.9965, 0.9965, 0.0011], ["Ga", 0.1706, 0.3335, 0.0009], ["Ga", 0.3405, 0.6643, 0.9974], ["Ga", 0.3337, 0.1704, 0.0004], ["Ga", 0.5067, 0.4999, 0.0013], ["Ga", 0.6677, 0.8374, 0.0015], ["Ga", 0.4942, 0.9936, 0.9991], ["Ga", 0.6679, 0.3346, 0.9992], ["Ga", 0.8413, 0.6707, 0.9999], ["Ga", 0.8374, 0.168, 0.001], ["N", 0.1726, 0.6681, 0.0119], ["N", 0.3385, 0.0066, 0.0149], ["N", 0.162, 0.1639, 0.0143], ["N", 0.3389, 0.4998, 0.0138], ["N", 0.4974, 0.8313, 0.0145], ["N", 0.5044, 0.3346, 0.0149], ["N", 0.6725, 0.6709, 0.0136], ["N", 0.8339, 0.0029, 0.0154], ["N", 0.6654, 0.164, 0.0114], ["N", 0.8363, 0.5009, 0.014], ["N", 0.0002, 0.8339, 0.0157], ["N", 0.0019, 0.336, 0.0143], ["Ga", 0.1682, 0.6664, 0.0557], ["Ga", 0.335, 0.0018, 0.0568], ["Ga", 0.1659, 0.1661, 0.0564], ["Ga", 0.3344, 0.5006, 0.0562], ["Ga", 0.4991, 0.8329, 0.0563], ["Ga", 0.5007, 0.3335, 0.0566], ["Ga", 0.6679, 0.6675, 0.0562], ["Ga", 0.8336, 0.0005, 0.057], ["Ga", 0.666, 0.1661, 0.0554], ["Ga", 0.8336, 0.5001, 0.0562], ["Ga", 0.9993, 0.8332, 0.0572], ["Ga", 0.0002, 0.3337, 0.0565], ["N", 0.0, 0.5, 0.0703], ["N", 0.1667, 0.8333, 0.0703], ["N", 0.0, 0.0, 0.0703], ["N", 0.1667, 0.3333, 0.0703], ["N", 0.3333, 0.6667, 0.0703], ["N", 0.3333, 0.1667, 0.0703], ["N", 0.5, 0.5, 0.0703], ["N", 0.6667, 0.8333, 0.0703], ["N", 0.5, 0.0, 0.0703], ["N", 0.6667, 0.3333, 0.0703], ["N", 0.8333, 0.6667, 0.0703], ["N", 0.8333, 0.1667, 0.0703], ["Ga", 0.0, 0.5, 0.1128], ["Ga", 0.1667, 0.8333, 0.1128], ["Ga", 0.0, 0.0, 0.1128], ["Ga", 0.1667, 0.3333, 0.1128], ["Ga", 0.3333, 0.6667, 0.1128], ["Ga", 0.3333, 0.1667, 0.1128], ["Ga", 0.5, 0.5, 0.1128], ["Ga", 0.6667, 0.8333, 0.1128], ["Ga", 0.5, 0.0, 0.1128], ["Ga", 0.6667, 0.3333, 0.1128], ["Ga", 0.8333, 0.6667, 0.1128], ["Ga", 0.8333, 0.1667, 0.1128], ["N", 0.1667, 0.6667, 0.1267], ["N", 0.3333, 1.0, 0.1267], ["N", 0.1667, 0.1667, 0.1267], ["N", 0.3333, 0.5, 0.1267], ["N", 0.5, 0.8333, 0.1267], ["N", 0.5, 0.3333, 0.1267], ["N", 0.6667, 0.6667, 0.1267], ["N", 0.8333, 1.0, 0.1267], ["N", 0.6667, 0.1667, 0.1267], ["N", 0.8333, 0.5, 0.1267], ["N", 0.0, 0.8333, 0.1267], ["N", 1.0, 0.3333, 0.1267], ["Ga", 0.1667, 0.6667, 0.1692], ["Ga", 0.3333, 1.0, 0.1692], ["Ga", 0.1667, 0.1667, 0.1692], ["Ga", 0.3333, 0.5, 0.1692], ["Ga", 0.5, 0.8333, 0.1692], ["Ga", 0.5, 0.3333, 0.1692], ["Ga", 0.6667, 0.6667, 0.1692], ["Ga", 0.8333, 1.0, 0.1692], ["Ga", 0.6667, 0.1667, 0.1692], ["Ga", 0.8333, 0.5, 0.1692], ["Ga", 0.0, 0.8333, 0.1692], ["Ga", 1.0, 0.3333, 0.1692], ["N", 0.0, 0.5, 0.1831], ["N", 0.1667, 0.8333, 0.1831], ["N", 0.0, 0.0, 0.1831], ["N", 0.1667, 0.3333, 0.1831], ["N", 0.3333, 0.6667, 0.1831], ["N", 0.3333, 0.1667, 0.1831], ["N", 0.5, 0.5, 0.1831], ["N", 0.6667, 0.8333, 0.1831], ["N", 0.5, 0.0, 0.1831], ["N", 0.6667, 0.3333, 0.1831], ["N", 0.8333, 0.6667, 0.1831], ["N", 0.8333, 0.1667, 0.1831], ["Ga", 0.0, 0.5, 0.2256], ["Ga", 0.1667, 0.8333, 0.2256], ["Ga", 0.0, 0.0, 0.2256], ["Ga", 0.1667, 0.3333, 0.2256], ["Ga", 0.3333, 0.6667, 0.2256], ["Ga", 0.3333, 0.1667, 0.2256], ["Ga", 0.5, 0.5, 0.2256], ["Ga", 0.6667, 0.8333, 0.2256], ["Ga", 0.5, 0.0, 0.2256], ["Ga", 0.6667, 0.3333, 0.2256], ["Ga", 0.8333, 0.6667, 0.2256], ["Ga", 0.8333, 0.1667, 0.2256], ["N", 0.1667, 0.6667, 0.2395], ["N", 0.3333, 1.0, 0.2395], ["N", 0.1667, 0.1667, 0.2395], ["N", 0.3333, 0.5, 0.2395], ["N", 0.5, 0.8333, 0.2395], ["N", 0.5, 0.3333, 0.2395], ["N", 0.6667, 0.6667, 0.2395], ["N", 0.8333, 1.0, 0.2395], ["N", 0.6667, 0.1667, 0.2395], ["N", 0.8333, 0.5, 0.2395], ["N", 0.0, 0.8333, 0.2395], ["N", 1.0, 0.3333, 0.2395], ["H", 0.3333, 1.0, 0.2616], ["H", 0.1667, 0.1667, 0.2616], ["H", 0.3333, 0.5, 0.2616], ["H", 0.5, 0.8333, 0.2616], ["H", 0.6667, 0.6667, 0.2616], ["H", 0.6667, 0.1667, 0.2616], ["H", 0.8333, 0.5, 0.2616], ["H", 0.0, 0.8333, 0.2616], ["H", 1.0, 0.3333, 0.2616], ["O", 0.3239, 0.0558, 0.9174], ["O", 0.654, 0.8883, 0.8663], ["O", 0.132, 0.4741, 0.6914], ["Al", 0.591, 0.9829, 0.8861], ["Ge", 0.968, 0.4014, 0.8818], ["O", 0.9992, 0.4896, 0.9582], ["O", 0.5104, 0.2612, 0.7224], ["O", 0.5525, 0.9066, 0.8005], ["O", 0.4359, 0.8577, 0.9048], ["N", 0.0295, 0.7974, 0.9137], ["Ge", 0.9267, 0.8382, 0.9356], ["Al", 0.6689, 0.654, 0.6635], ["O", 0.6858, 0.3213, 0.6497], ["O", 0.705, 0.6492, 0.6991], ["Ge", 0.9672, 0.0411, 0.6866], ["Ge", 0.355, 0.9745, 0.849], ["Ge", 0.5159, 0.4776, 0.8472], ["O", 0.9, 0.107, 0.8639], ["Ge", 0.7253, 0.6534, 0.7355], ["O", 0.528, 0.6735, 0.8032], ["O", 0.4041, 0.7328, 0.8407], ["O", 0.7184, 0.7921, 0.7551], ["O", 0.1742, 0.3745, 0.962], ["O", 0.7393, 0.0595, 0.7566], ["Ge", 0.9169, 0.1217, 0.8264], ["Ge", 0.937, 0.4043, 0.8151], ["Al", 0.8644, 0.6335, 0.821], ["N", 0.0544, 0.4538, 0.8459], ["O", 0.8518, 0.2215, 0.8103], ["O", 0.8142, 0.9497, 0.7063], ["Ge", 0.424, 0.3435, 0.7356], ["Ge", 0.256, 0.5506, 0.8447], ["Ge", 0.5805, 0.5569, 0.7888], ["O", 0.3261, 0.7403, 0.6474], ["Ge", 0.5892, 0.0498, 0.7788], ["Al", 0.7761, 0.4833, 0.8809], ["O", 0.6227, 0.6593, 0.857], ["Ge", 0.286, 0.9154, 0.9397], ["O", 0.7092, 0.8113, 0.6472], ["O", 0.8934, 0.6525, 0.8588], ["O", 0.1741, 0.3385, 0.6497], ["Al", 0.315, 0.8136, 0.7415], ["O", 0.9747, 0.4649, 0.6469], ["O", 0.2066, 0.9091, 0.6479], ["Ge", 0.0207, 0.3439, 0.9453], ["O", 0.3447, 0.0105, 0.6917], ["O", 0.2499, 0.5512, 0.8059], ["Ge", 0.3451, 0.3768, 0.667], ["O", 0.3233, 0.2021, 0.6518], ["O", 0.1329, 0.3553, 0.7612], ["O", 0.6926, 0.5311, 0.9081], ["O", 0.3693, 0.8056, 0.7068], ["O", 0.0222, 0.7296, 0.8015], ["O", 0.3327, 0.6996, 0.7647], ["O", 0.2154, 0.8203, 0.8689], ["Al", 0.1391, 0.2114, 0.7731], ["O", 0.1547, 0.0296, 0.8031], ["O", 0.3384, 0.3794, 0.9169], ["O", 0.7514, 0.663, 0.802], ["Al", 0.8338, 0.4832, 0.6627], ["Al", 0.041, 0.8033, 0.8752], ["O", 0.047, 0.9589, 0.8608], ["Ge", 0.9987, 0.0535, 0.8878], ["O", 0.9296, 0.9566, 0.9629], ["Al", 0.1729, 0.5201, 0.7685], ["O", 0.0075, 0.5013, 0.7832], ["O", 0.59, 0.1862, 0.7972], ["N", 0.8394, 0.9021, 0.9092], ["Al", 0.5179, 0.84, 0.9388], ["O", 0.3012, 0.2392, 0.7609], ["Al", 0.4293, 0.5488, 0.9373], ["N", 0.2438, 0.5543, 0.8855], ["O", 0.8817, 0.1808, 0.9599], ["O", 0.6095, 0.3928, 0.8594], ["O", 0.5305, 0.0289, 0.6467], ["O", 0.7996, 0.4466, 0.8172], ["O", 0.9879, 0.0593, 0.7604], ["O", 0.8432, 0.1893, 0.6479], ["Al", 0.2743, 0.1806, 0.9292], ["O", 0.5423, 0.5187, 0.9602], ["O", 0.3917, 0.6642, 0.9584], ["Ge", 0.8191, 0.9533, 0.7704], ["Al", 0.0234, 0.3413, 0.6677], ["Ge", 0.2159, 0.3751, 0.8909], ["Al", 0.3976, 0.729, 0.8], ["Ge", 0.1771, 0.895, 0.7942], ["N", 0.6634, 0.1302, 0.7011], ["N", 0.0294, 0.3132, 0.9068], ["O", 0.4636, 0.9984, 0.7498], ["O", 0.8068, 0.9519, 0.8102], ["O", 0.7987, 0.6105, 0.6477], ["N", 0.8582, 0.6639, 0.9578], ["Ge", 0.6916, 0.5107, 0.9454], ["Al", 0.178, 0.1168, 0.838], ["O", 0.7925, 0.3319, 0.8721], ["O", 0.5254, 0.0446, 0.8593], ["N", 0.5595, 0.5146, 0.7509], ["O", 0.1634, 0.2131, 0.8713], ["O", 0.675, 0.0156, 0.9197], ["Ge", 0.6785, 0.1605, 0.6633], ["Al", 0.792, 0.0934, 0.7162], ["O", 0.3331, 0.1185, 0.8475], ["O", 0.3349, 0.3628, 0.7043], ["O", 0.0938, 0.1977, 0.8153], ["O", 0.8727, 0.4712, 0.6985], ["Al", 0.6117, 0.3197, 0.8214], ["Al", 0.2732, 0.7253, 0.8943], ["Ge", 0.054, 0.565, 0.7028], ["O", 0.3323, 0.2181, 0.9638], ["O", 0.021, 0.0221, 0.6511], ["Al", 0.011, 0.6543, 0.7637], ["O", 0.3137, 0.8928, 0.8134], ["O", 0.1191, 0.0456, 0.7009], ["O", 0.6754, 0.3583, 0.9595], ["Al", 0.4964, 0.1024, 0.7159], ["O", 0.6631, 0.8839, 0.9635], ["O", 0.1563, 0.8823, 0.9655], ["Al", 0.5999, 0.7952, 0.8333], ["Ge", 0.2206, 0.0419, 0.672], ["Ge", 0.2887, 0.8212, 0.6755], ["O", 0.9487, 0.5309, 0.9027], ["O", 0.2063, 0.7291, 0.9293], ["Al", 0.8052, 0.0064, 0.9412], ["O", 0.1092, 0.7267, 0.6862], ["O", 0.9625, 0.1998, 0.6953], ["O", 0.3429, 0.4415, 0.854], ["O", 0.5463, 0.6979, 0.9167], ["O", 0.8731, 0.6497, 0.7464], ["Al", 0.0145, 0.6427, 0.9339], ["O", 0.1779, 0.838, 0.7587], ["N", 0.507, 0.4047, 0.8116], ["Al", 0.6731, 0.7691, 0.8898], ["N", 0.4954, 0.511, 0.6503], ["O", 0.1105, 0.6073, 0.7391], ["O", 0.4376, 0.9344, 0.9597], ["O", 0.0959, 0.1053, 0.9206]]}, "structure_after_r2scan": {"lattice_angstrom": [[9.567, 5.524, 0.0], [-9.567, 5.524, 0.0], [0.0, 0.0, 46.051]], "sites_fractional": [["Ga", 0.9998, 0.4987, 0.6079], ["Ga", 0.1674, 0.8398, 0.609], ["Ga", 0.994, 0.9998, 0.6109], ["Ga", 0.1689, 0.3348, 0.6082], ["Ga", 0.3323, 0.6767, 0.6111], ["Ga", 0.3329, 0.1689, 0.6093], ["Ga", 0.4973, 0.5029, 0.6098], ["Ga", 0.6668, 0.8296, 0.6107], ["Ga", 0.5027, 0.0004, 0.6077], ["Ga", 0.6652, 0.3313, 0.6082], ["Ga", 0.828, 0.6619, 0.6085], ["Ga", 0.834, 0.1687, 0.6072], ["N", 0.1631, 0.6706, 0.5956], ["N", 0.3358, 0.0046, 0.5951], ["N", 0.165, 0.1651, 0.5958], ["N", 0.3307, 0.5064, 0.596], ["N", 0.5026, 0.8335, 0.5954], ["N", 0.4987, 0.3336, 0.596], ["N", 0.6643, 0.663, 0.5942], ["N", 0.8318, 0.0004, 0.5957], ["N", 0.6686, 0.169, 0.5939], ["N", 0.832, 0.4974, 0.5945], ["N", 0.9963, 0.8337, 0.5967], ["N", 0.0031, 0.3334, 0.5946], ["Ga", 0.1667, 0.6674, 0.5531], ["Ga", 0.334, 0.001, 0.5528], ["Ga", 0.1661, 0.166, 0.5531], ["Ga", 0.3334, 0.5018, 0.5534], ["Ga", 0.5008, 0.8327, 0.5533], ["Ga", 0.4999, 0.3337, 0.5532], ["Ga", 0.6661, 0.6662, 0.5528], ["Ga", 0.8329, 0.9992, 0.5533], ["Ga", 0.6669, 0.1671, 0.5522], ["Ga", 0.8331, 0.4998, 0.5526], ["Ga", 0.9992, 0.8334, 0.5535], ["Ga", 0.0007, 0.3334, 0.5524], ["N", 0.0, 0.5, 0.539], ["N", 0.1667, 0.8333, 0.539], ["N", 0.0, 0.0, 0.539], ["N", 0.1667, 0.3333, 0.539], ["N", 0.3333, 0.6667, 0.539], ["N", 0.3333, 0.1667, 0.539], ["N", 0.5, 0.5, 0.539], ["N", 0.6667, 0.8333, 0.539], ["N", 0.5, 0.0, 0.539], ["N", 0.6667, 0.3333, 0.539], ["N", 0.8333, 0.6667, 0.539], ["N", 0.8333, 0.1667, 0.539], ["Ga", 0.0, 0.5, 0.4965], ["Ga", 0.1667, 0.8333, 0.4965], ["Ga", 0.0, 0.0, 0.4965], ["Ga", 0.1667, 0.3333, 0.4965], ["Ga", 0.3333, 0.6667, 0.4965], ["Ga", 0.3333, 0.1667, 0.4965], ["Ga", 0.5, 0.5, 0.4965], ["Ga", 0.6667, 0.8333, 0.4965], ["Ga", 0.5, 0.0, 0.4965], ["Ga", 0.6667, 0.3333, 0.4965], ["Ga", 0.8333, 0.6667, 0.4965], ["Ga", 0.8333, 0.1667, 0.4965], ["N", 0.1667, 0.6667, 0.4826], ["N", 0.3333, 1.0, 0.4826], ["N", 0.1667, 0.1667, 0.4826], ["N", 0.3333, 0.5, 0.4826], ["N", 0.5, 0.8333, 0.4826], ["N", 0.5, 0.3333, 0.4826], ["N", 0.6667, 0.6667, 0.4826], ["N", 0.8333, 1.0, 0.4826], ["N", 0.6667, 0.1667, 0.4826], ["N", 0.8333, 0.5, 0.4826], ["N", 0.0, 0.8333, 0.4826], ["N", 1.0, 0.3333, 0.4826], ["Ga", 0.1667, 0.6667, 0.4401], ["Ga", 0.3333, 1.0, 0.4401], ["Ga", 0.1667, 0.1667, 0.4401], ["Ga", 0.3333, 0.5, 0.4401], ["Ga", 0.5, 0.8333, 0.4401], ["Ga", 0.5, 0.3333, 0.4401], ["Ga", 0.6667, 0.6667, 0.4401], ["Ga", 0.8333, 1.0, 0.4401], ["Ga", 0.6667, 0.1667, 0.4401], ["Ga", 0.8333, 0.5, 0.4401], ["Ga", 0.0, 0.8333, 0.4401], ["Ga", 1.0, 0.3333, 0.4401], ["N", 0.0, 0.5, 0.4262], ["N", 0.1667, 0.8333, 0.4262], ["N", 0.0, 0.0, 0.4262], ["N", 0.1667, 0.3333, 0.4262], ["N", 0.3333, 0.6667, 0.4262], ["N", 0.3333, 0.1667, 0.4262], ["N", 0.5, 0.5, 0.4262], ["N", 0.6667, 0.8333, 0.4262], ["N", 0.5, 0.0, 0.4262], ["N", 0.6667, 0.3333, 0.4262], ["N", 0.8333, 0.6667, 0.4262], ["N", 0.8333, 0.1667, 0.4262], ["Ga", 0.0, 0.5, 0.3837], ["Ga", 0.1667, 0.8333, 0.3837], ["Ga", 0.0, 0.0, 0.3837], ["Ga", 0.1667, 0.3333, 0.3837], ["Ga", 0.3333, 0.6667, 0.3837], ["Ga", 0.3333, 0.1667, 0.3837], ["Ga", 0.5, 0.5, 0.3837], ["Ga", 0.6667, 0.8333, 0.3837], ["Ga", 0.5, 0.0, 0.3837], ["Ga", 0.6667, 0.3333, 0.3837], ["Ga", 0.8333, 0.6667, 0.3837], ["Ga", 0.8333, 0.1667, 0.3837], ["N", 0.1667, 0.6667, 0.3698], ["N", 0.3333, 1.0, 0.3698], ["N", 0.1667, 0.1667, 0.3698], ["N", 0.3333, 0.5, 0.3698], ["N", 0.5, 0.8333, 0.3698], ["N", 0.5, 0.3333, 0.3698], ["N", 0.6667, 0.6667, 0.3698], ["N", 0.8333, 1.0, 0.3698], ["N", 0.6667, 0.1667, 0.3698], ["N", 0.8333, 0.5, 0.3698], ["N", 0.0, 0.8333, 0.3698], ["N", 1.0, 0.3333, 0.3698], ["H", 0.3333, 1.0, 0.3476], ["H", 0.1667, 0.1667, 0.3476], ["H", 0.3333, 0.5, 0.3476], ["H", 0.5, 0.8333, 0.3476], ["H", 0.6667, 0.6667, 0.3476], ["H", 0.6667, 0.1667, 0.3476], ["H", 0.8333, 0.5, 0.3476], ["H", 0.0, 0.8333, 0.3476], ["H", 1.0, 0.3333, 0.3476], ["Ga", 0.0009, 0.5, 1.0], ["Ga", 0.169, 0.8392, 0.0028], ["Ga", 0.9954, 0.9951, 0.0008], ["Ga", 0.1696, 0.3326, 0.0008], ["Ga", 0.3399, 0.6634, 0.9973], ["Ga", 0.3331, 0.1699, 0.0002], ["Ga", 0.5057, 0.4989, 0.0011], ["Ga", 0.667, 0.8365, 0.0014], ["Ga", 0.4926, 0.9917, 0.9989], ["Ga", 0.6669, 0.333, 0.9993], ["Ga", 0.8402, 0.6692, 0.9997], ["Ga", 0.8363, 0.1664, 0.0008], ["N", 0.1718, 0.6674, 0.0117], ["N", 0.3377, 0.0057, 0.0147], ["N", 0.1612, 0.1629, 0.0141], ["N", 0.3381, 0.4989, 0.0138], ["N", 0.4968, 0.8303, 0.0144], ["N", 0.5037, 0.334, 0.0149], ["N", 0.6718, 0.67, 0.0134], ["N", 0.8332, 0.0018, 0.0153], ["N", 0.6645, 0.1625, 0.0114], ["N", 0.8357, 0.4997, 0.0139], ["N", 0.9994, 0.8328, 0.0155], ["N", 0.001, 0.3349, 0.0142], ["Ga", 0.168, 0.6663, 0.0555], ["Ga", 0.3349, 0.0018, 0.0566], ["Ga", 0.1657, 0.1659, 0.0563], ["Ga", 0.3343, 0.5005, 0.0562], ["Ga", 0.499, 0.8328, 0.0563], ["Ga", 0.5006, 0.3334, 0.0566], ["Ga", 0.6678, 0.6674, 0.0561], ["Ga", 0.8335, 0.0004, 0.0569], ["Ga", 0.6657, 0.1658, 0.0554], ["Ga", 0.8336, 0.5001, 0.0562], ["Ga", 0.9991, 0.8332, 0.0571], ["Ga", 0.0001, 0.3336, 0.0565], ["N", 0.0, 0.5, 0.0703], ["N", 0.1667, 0.8333, 0.0703], ["N", 0.0, 0.0, 0.0703], ["N", 0.1667, 0.3333, 0.0703], ["N", 0.3333, 0.6667, 0.0703], ["N", 0.3333, 0.1667, 0.0703], ["N", 0.5, 0.5, 0.0703], ["N", 0.6667, 0.8333, 0.0703], ["N", 0.5, 0.0, 0.0703], ["N", 0.6667, 0.3333, 0.0703], ["N", 0.8333, 0.6667, 0.0703], ["N", 0.8333, 0.1667, 0.0703], ["Ga", 0.0, 0.5, 0.1128], ["Ga", 0.1667, 0.8333, 0.1128], ["Ga", 0.0, 0.0, 0.1128], ["Ga", 0.1667, 0.3333, 0.1128], ["Ga", 0.3333, 0.6667, 0.1128], ["Ga", 0.3333, 0.1667, 0.1128], ["Ga", 0.5, 0.5, 0.1128], ["Ga", 0.6667, 0.8333, 0.1128], ["Ga", 0.5, 0.0, 0.1128], ["Ga", 0.6667, 0.3333, 0.1128], ["Ga", 0.8333, 0.6667, 0.1128], ["Ga", 0.8333, 0.1667, 0.1128], ["N", 0.1667, 0.6667, 0.1267], ["N", 0.3333, 1.0, 0.1267], ["N", 0.1667, 0.1667, 0.1267], ["N", 0.3333, 0.5, 0.1267], ["N", 0.5, 0.8333, 0.1267], ["N", 0.5, 0.3333, 0.1267], ["N", 0.6667, 0.6667, 0.1267], ["N", 0.8333, 1.0, 0.1267], ["N", 0.6667, 0.1667, 0.1267], ["N", 0.8333, 0.5, 0.1267], ["N", 0.0, 0.8333, 0.1267], ["N", 1.0, 0.3333, 0.1267], ["Ga", 0.1667, 0.6667, 0.1692], ["Ga", 0.3333, 1.0, 0.1692], ["Ga", 0.1667, 0.1667, 0.1692], ["Ga", 0.3333, 0.5, 0.1692], ["Ga", 0.5, 0.8333, 0.1692], ["Ga", 0.5, 0.3333, 0.1692], ["Ga", 0.6667, 0.6667, 0.1692], ["Ga", 0.8333, 1.0, 0.1692], ["Ga", 0.6667, 0.1667, 0.1692], ["Ga", 0.8333, 0.5, 0.1692], ["Ga", 0.0, 0.8333, 0.1692], ["Ga", 1.0, 0.3333, 0.1692], ["N", 0.0, 0.5, 0.1831], ["N", 0.1667, 0.8333, 0.1831], ["N", 0.0, 0.0, 0.1831], ["N", 0.1667, 0.3333, 0.1831], ["N", 0.3333, 0.6667, 0.1831], ["N", 0.3333, 0.1667, 0.1831], ["N", 0.5, 0.5, 0.1831], ["N", 0.6667, 0.8333, 0.1831], ["N", 0.5, 0.0, 0.1831], ["N", 0.6667, 0.3333, 0.1831], ["N", 0.8333, 0.6667, 0.1831], ["N", 0.8333, 0.1667, 0.1831], ["Ga", 0.0, 0.5, 0.2256], ["Ga", 0.1667, 0.8333, 0.2256], ["Ga", 0.0, 0.0, 0.2256], ["Ga", 0.1667, 0.3333, 0.2256], ["Ga", 0.3333, 0.6667, 0.2256], ["Ga", 0.3333, 0.1667, 0.2256], ["Ga", 0.5, 0.5, 0.2256], ["Ga", 0.6667, 0.8333, 0.2256], ["Ga", 0.5, 0.0, 0.2256], ["Ga", 0.6667, 0.3333, 0.2256], ["Ga", 0.8333, 0.6667, 0.2256], ["Ga", 0.8333, 0.1667, 0.2256], ["N", 0.1667, 0.6667, 0.2395], ["N", 0.3333, 1.0, 0.2395], ["N", 0.1667, 0.1667, 0.2395], ["N", 0.3333, 0.5, 0.2395], ["N", 0.5, 0.8333, 0.2395], ["N", 0.5, 0.3333, 0.2395], ["N", 0.6667, 0.6667, 0.2395], ["N", 0.8333, 1.0, 0.2395], ["N", 0.6667, 0.1667, 0.2395], ["N", 0.8333, 0.5, 0.2395], ["N", 0.0, 0.8333, 0.2395], ["N", 1.0, 0.3333, 0.2395], ["H", 0.3333, 1.0, 0.2616], ["H", 0.1667, 0.1667, 0.2616], ["H", 0.3333, 0.5, 0.2616], ["H", 0.5, 0.8333, 0.2616], ["H", 0.6667, 0.6667, 0.2616], ["H", 0.6667, 0.1667, 0.2616], ["H", 0.8333, 0.5, 0.2616], ["H", 0.0, 0.8333, 0.2616], ["H", 1.0, 0.3333, 0.2616], ["O", 0.3261, 0.0543, 0.9173], ["O", 0.6469, 0.8837, 0.8659], ["O", 0.1216, 0.4627, 0.6922], ["Al", 0.5853, 0.979, 0.8859], ["Ge", 0.9626, 0.3929, 0.8819], ["O", 0.9962, 0.4852, 0.958], ["O", 0.501, 0.2508, 0.7218], ["O", 0.545, 0.8969, 0.8006], ["O", 0.4305, 0.8523, 0.9047], ["N", 0.0262, 0.792, 0.9132], ["Ge", 0.9271, 0.8373, 0.9353], ["Al", 0.6623, 0.6493, 0.6638], ["O", 0.6816, 0.3179, 0.6498], ["O", 0.6983, 0.6376, 0.6991], ["Ge", 0.9619, 0.0315, 0.6867], ["Ge", 0.3485, 0.9679, 0.8486], ["Ge", 0.5127, 0.4726, 0.8476], ["O", 0.8948, 0.1003, 0.8638], ["Ge", 0.7176, 0.6437, 0.7355], ["O", 0.5228, 0.6652, 0.8032], ["O", 0.3973, 0.7248, 0.8402], ["O", 0.7095, 0.7822, 0.7548], ["O", 0.1711, 0.3699, 0.9619], ["O", 0.7308, 0.0483, 0.7566], ["Ge", 0.9105, 0.1132, 0.8263], ["Ge", 0.9293, 0.3945, 0.8152], ["Al", 0.8569, 0.6231, 0.8209], ["N", 0.0473, 0.4449, 0.8459], ["O", 0.8447, 0.2117, 0.81], ["O", 0.8078, 0.9386, 0.7062], ["Ge", 0.4163, 0.3337, 0.7356], ["Ge", 0.2494, 0.5441, 0.8446], ["Ge", 0.5726, 0.5466, 0.7888], ["O", 0.3242, 0.7314, 0.648], ["Ge", 0.5814, 0.04, 0.7789], ["Al", 0.7703, 0.4736, 0.8812], ["O", 0.6198, 0.6554, 0.8569], ["Ge", 0.283, 0.9112, 0.9392], ["O", 0.6993, 0.8059, 0.6478], ["O", 0.8876, 0.6435, 0.8586], ["O", 0.1694, 0.3335, 0.6498], ["Al", 0.3067, 0.8031, 0.7415], ["O", 0.9706, 0.4628, 0.6471], ["O", 0.2016, 0.9002, 0.6479], ["Ge", 0.0179, 0.3396, 0.9451], ["O", 0.341, 0.0014, 0.6915], ["O", 0.2442, 0.5392, 0.8059], ["Ge", 0.3392, 0.3699, 0.6672], ["O", 0.3181, 0.1953, 0.652], ["O", 0.1255, 0.3458, 0.7611], ["O", 0.6868, 0.5217, 0.9082], ["O", 0.361, 0.793, 0.707], ["O", 0.0151, 0.7191, 0.8014], ["O", 0.3242, 0.6895, 0.7648], ["O", 0.2098, 0.8141, 0.8687], ["Al", 0.131, 0.202, 0.7729], ["O", 0.1438, 0.0176, 0.8031], ["O", 0.3363, 0.3758, 0.9168], ["O", 0.7452, 0.6516, 0.8012], ["Al", 0.8287, 0.4804, 0.6627], ["Al", 0.0346, 0.796, 0.8748], ["O", 0.0409, 0.952, 0.8606], ["Ge", 0.9964, 0.0499, 0.8878], ["O", 0.9266, 0.9538, 0.9627], ["Al", 0.1648, 0.5102, 0.7686], ["O", 0.0002, 0.4919, 0.7833], ["O", 0.5825, 0.1767, 0.7973], ["N", 0.8375, 0.9001, 0.909], ["Al", 0.5147, 0.836, 0.9386], ["O", 0.2931, 0.2287, 0.7609], ["Al", 0.4281, 0.546, 0.937], ["N", 0.2354, 0.548, 0.8854], ["O", 0.8774, 0.1772, 0.9598], ["O", 0.6047, 0.3861, 0.8597], ["O", 0.5301, 0.0248, 0.6465], ["O", 0.7913, 0.4357, 0.8175], ["O", 0.9793, 0.0493, 0.7604], ["O", 0.841, 0.1885, 0.648], ["Al", 0.2751, 0.1781, 0.929], ["O", 0.5408, 0.5165, 0.9601], ["O", 0.3899, 0.6604, 0.9583], ["Ge", 0.8106, 0.9426, 0.7705], ["Al", 0.0165, 0.3322, 0.6678], ["Ge", 0.2134, 0.3703, 0.8905], ["Al", 0.3912, 0.7173, 0.7998], ["Ge", 0.1693, 0.8851, 0.7941], ["N", 0.659, 0.1233, 0.7013], ["N", 0.0254, 0.3055, 0.9069], ["O", 0.4564, 0.9883, 0.7497], ["O", 0.7981, 0.9417, 0.8104], ["O", 0.7936, 0.6078, 0.6476], ["N", 0.8561, 0.6613, 0.9575], ["Ge", 0.6898, 0.5074, 0.9454], ["Al", 0.1709, 0.108, 0.8377], ["O", 0.7858, 0.321, 0.8729], ["O", 0.5189, 0.0395, 0.8591], ["N", 0.5522, 0.5042, 0.7509], ["O", 0.1584, 0.2078, 0.8708], ["O", 0.67, 0.0103, 0.9193], ["Ge", 0.6751, 0.1573, 0.6636], ["Al", 0.7846, 0.0817, 0.7162], ["O", 0.3281, 0.1128, 0.8467], ["O", 0.3262, 0.3524, 0.7043], ["O", 0.0869, 0.189, 0.815], ["O", 0.8646, 0.4647, 0.6985], ["Al", 0.6027, 0.3095, 0.8216], ["Al", 0.2674, 0.7199, 0.8943], ["Ge", 0.0457, 0.5564, 0.703], ["O", 0.3327, 0.2167, 0.9636], ["O", 0.0154, 0.0149, 0.6511], ["Al", 0.003, 0.6449, 0.7637], ["O", 0.3066, 0.8845, 0.8133], ["O", 0.1131, 0.0336, 0.7007], ["O", 0.6741, 0.3553, 0.9597], ["Al", 0.4909, 0.0935, 0.716], ["O", 0.6603, 0.8815, 0.9633], ["O", 0.1551, 0.8823, 0.9652], ["Al", 0.5954, 0.7915, 0.8327], ["Ge", 0.2171, 0.0335, 0.672], ["Ge", 0.2836, 0.8117, 0.6755], ["O", 0.9433, 0.5233, 0.9026], ["O", 0.2019, 0.7243, 0.9295], ["Al", 0.8012, 0.0034, 0.9407], ["O", 0.1037, 0.7184, 0.6862], ["O", 0.9558, 0.1892, 0.6952], ["O", 0.341, 0.4394, 0.8552], ["O", 0.5441, 0.695, 0.9164], ["O", 0.8669, 0.6422, 0.746], ["Al", 0.0099, 0.6368, 0.9335], ["O", 0.1707, 0.8288, 0.7587], ["N", 0.4993, 0.3965, 0.8121], ["Al", 0.6702, 0.7677, 0.8893], ["N", 0.4896, 0.5044, 0.6505], ["O", 0.1025, 0.5982, 0.7391], ["O", 0.4337, 0.9295, 0.9597], ["O", 0.0971, 0.098, 0.9202]]}, "definitions": "The barrier for holes is the channel's valence edge less the insulator's, and that for electrons is the insulator's conduction edge less the channel's. By our own rule, the glass's valence edge passes over one filled level for every 20 anions, which in oxides usually puts it 0.2 to 0.7 eV under the highest, and with nitrogen can put it further. Its conduction edge passes over up to as many empty levels that are spread over fewer than ten atoms.", "run_times": ["r²SCAN and HSE06 on the channel's crystal (4 atoms): 11 s on 16 vCPUs (Intel Xeon).", "melt, quench and vibrations of the glass with PET-MAD, 6 runs (123 atoms): 3,358 to 3,711 s each on 4 vCPUs (AMD EPYC).", "r²SCAN relaxation of the glass in the DFT code, 6 runs (123 atoms): 245 to 527 s each on 16 vCPUs (AMD EPYC, Intel Xeon).", "levels of the glass in the DFT code, once with HSE06 and twice with dielectric-dependent PBE0, 6 runs (123 atoms): 474 to 824 s each on 16 vCPUs (AMD EPYC, Intel Xeon).", "melt and quench of the insulator on the channel with PET-MAD, 10 runs (304 atoms): 665 to 2,648 s each on 16 vCPUs (AMD EPYC, Intel Xeon).", "r²SCAN relaxation of the stack in the DFT code, 10 runs (394 atoms): 432 to 2,229 s each on 16 vCPUs (AMD EPYC, Intel Xeon)."]}